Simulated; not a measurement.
{"property": "core-level binding energies and their shifts (XPS)", "surface": "bare Co(0001)", "species": "SiCl4 (silicon tetrachloride), after a reaction on the surface. It is split into Cl2Si (bonded to the surface's Co) and 2 × Cl (bonded to the surface's Co). Within the adsorbate 2 Si–Cl bonds opened.", "structure_from": "r²SCAN+rVV10 in our DFT code relaxed it, after a search with a learned potential. That search was for the whole adsorbate and met this product on the way, so other products may lie lower, and the barrier to it wasn't calculated. In that functional it lies at -2.73 eV from the clean slab and the free adsorbate.", "series": ["Core levels of the products of the adsorption of the chlorosilanes on bare Co(0001), changing the number of Cl", "Core levels of the products of the adsorption of the methylchlorosilanes on bare Co(0001), changing the number of Cl", "Core levels of the products of the adsorption of the compounds SiX4 on bare Co(0001), changing the ligands", "Core levels of the products of the adsorption of the compounds MCl4 on bare Co(0001), changing the central atom M", "Core levels of the products of the adsorption of SiCl4 on the close-packed faces of bare metals, changing the metal", "Core levels of the products of the adsorption of SiCl4 on the metals, nitrides and oxides that meet in selective deposition, changing the surface"], "slab": "The slab was cut from the bulk crystal, with 4 atomic layers. The lowest 2 are held at the bulk's places. Here its cell has 64 Co, Si and 4 Cl in all, on 0.84 nm², which makes 1.19 of the added species per nm².", "definition": "A binding energy is the energy that takes one electron out of that atom's core shell, with the other electrons relaxed and the nuclei held, as in the main line of an X-ray photoelectron spectrum (XPS). It counts from the Fermi level. For a shift from a gas, the clean face's work function is added. A shift is this line less the other, so that a positive one is a higher binding energy. Its initial-state part is the change in the depth of the shell's Kohn–Sham level without a hole, and its final-state part is the rest, which is negative where the hole is better screened. Satellites, multiplets and vibrations are left out.", "method": "Plane-wave PAW DFT in VASP 6.6.1, in r²SCAN, RPBE and PBEsol, all on that one structure, with a cutoff of 450 eV, real-space projectors, Gaussian smearing of 0.15 eV, a shifted 3×3 mesh, and the Coulomb kernel cut off across the vacuum. The PAW files are Co, Si_GW and Cl_GW. Each energy is the difference of two self-consistent total energies, with and without the hole (ΔSCF). The hole is spherical and has no spin, and the rest of the core is frozen. The runs are spin-polarised, with a free moment. The electron goes to the Fermi level. Our own classical correction, for a charge and its mirror image with the calculated dipole, takes out the repulsion of the hole's periodic images. Charges are Bader's, from critic2, and count the hole's own. They're only a rough guide to a shift, since a hole makes its atom's basin swell, and the border between two atoms of one element moves easily. So a species' gain of Bader electrons overstates what the hole draws from the slab, most of all where its atom is bonded to the surface. A bond here is a distance within about 0.4 Å of the sum of two covalent radii.", "scale": "The calculation gives only differences, so each functional is made to match one measured line of each element, which no shift depends on: Si 2p3/2 at 107.1 eV in SiH4 gas (our estimate from the 107.3 eV that Ozaki et al., 2016 give for Si 2p, which we take for the doublet's centre); Cl 2p3/2 at 207.39 eV in HCl gas (as given by Beach, 1985); Co 2p3/2 at 778.06 eV from the Fermi level in CoTe₂ (as given by Shelke et al., 2025).", "known_errors": "Our lab check was on faces of metals, clean and with atoms or small molecules. r²SCAN missed 19 measured shifts of the substrate's own top atoms by 0.07 eV on average, or 20% of their mean size (RPBE by 0.06 eV and PBEsol by 0.06 eV), and by 0.1 at most, and had the right sign in 15 of the 15 of 0.2 eV or more. It missed 34 binding energies by 0.20 eV on average, or 0.05% (RPBE by 0.26 eV and PBEsol by 0.27 eV), and by 0.7 at most. In a change of those from one species or surface to another it missed by 0.29 eV, or 23% of the changes' mean size. That met our own marks. It had no case like this one, with such a species on this sort of substrate, so these values' errors may be larger. The scale of Co is set in a metallic crystal, and carries over to other materials less well. On such scales r²SCAN's binding energies of gases were off from measurements by -0.1 to +0.1 eV for Sn, -1.2 to -0.3 eV for Ti, -1.1 to -0.3 eV for Cr, +0.3 to +0.4 eV for Fe and +0.2 to +0.9 eV for Co (at most 0.3%), and no other element was tested. A distance between such a line and another element's has that error too, and shifts between like compounds should be surer. On the molecules by which we chose the PAW files, r²SCAN's shifts differed on average from those of all-electron PySCF, whose whole core relaxes, by 0.18 eV for Si (7%; 6 molecules; 0.11 eV in the final-state part alone), 0.09 eV for Cl (3%; 7 molecules; 0.03 eV in the final-state part alone) and 0.04 eV for Co (5%; 2 molecules; 0.17 eV in the final-state part alone). In tests on Al, Cu or Ru, a line moved by 0.02 eV on average and 0.07 at most with the holes twice as far apart, at the same coverage (6 holes, in PBEsol); by 0.01 eV on average and 0.02 at most with a finer k-mesh (6 holes, in PBEsol); by 0.04 eV on average and 0.14 at most with a cutoff of 600 eV and exact projectors (6 holes, in r²SCAN). At the top of a tall species the holes' distance moved one by 0.11 eV. No thicker slab of a metal was tested. No shift of a surface species from a free molecule was checked against measurements, and such a one also has the error of the face's vacuum level. The lines are for this coverage, and include the field of the species in the other cells. In three PBEsol tests outside metals, a quarter of the coverage moved a line by 0.14 to 0.37 eV, or 14 to 27% of the species' change to the vacuum level. A line also depends on its structure: bonds 0.02 Å shorter moved one molecule's Hf 4f by 0.22 eV.", "substrate": {"about": "Its own lines are of a hole in a supercell of 36 atoms of the bulk crystal, at the slab's calculated lattice. The scales' crystals have lattices of their own, so even a pure metal's line can differ a little from the one that sets its scale.", "binding_energy_eV": {"Co 2p3/2": {"r²SCAN": 778.42, "RPBE": 778.29, "PBEsol": 778.35}}, "clean_face's_work_function_eV": {"r²SCAN": 5.01, "RPBE": 4.78, "PBEsol": 5.1}, "work_function_with_the_species_in_r²SCAN_eV": 5.14}, "lines": [{"line": "Si 2p3/2", "atom": "Si1", "which_is": "Si in Cl2Si, bonded to 2 Cl, and to 2 Co of the surface", "atoms_like_it_with_itself": 1, "bond_lengths_ang": {"Cl": [2.06, 2.09], "surface Co": [2.14, 2.35]}, "height_over_the_clean_face's_outermost_heavy_atom_ang": 1.9, "binding_energy_eV": {"r²SCAN": 100.44, "RPBE": 100.47, "PBEsol": 100.54}, "shifts": [{"from": "free SiCl4's Si bonded to 4 Cl", "eV": {"r²SCAN": -4.75, "RPBE": -4.66, "PBEsol": -4.34}, "initial-state_part_in_r²SCAN_eV": -1.42, "final-state_part_in_r²SCAN_eV": -3.33}], "in_r²SCAN": {"bader_charge_without_and_with_the_hole_e": [1.6, 0.77], "species'_gain_of_bader_electrons_with_the_hole": 1.4, "correction_for_the_hole's_images_already_included_eV": 0.0}}, {"line": "Cl 2p3/2", "atom": "Cl2", "which_is": "Cl, bonded to 3 Co of the surface", "atoms_like_it_with_itself": 2, "bond_lengths_ang": {"surface Co": [2.31, 2.33, 2.34]}, "height_over_the_clean_face's_outermost_heavy_atom_ang": 1.9, "binding_energy_eV": {"r²SCAN": 198.63, "RPBE": 198.67, "PBEsol": 198.7}, "shifts": [{"from": "free SiCl4's Cl bonded to Si", "eV": {"r²SCAN": -3.07, "RPBE": -3.15, "PBEsol": -2.89}, "initial-state_part_in_r²SCAN_eV": 0.21, "final-state_part_in_r²SCAN_eV": -3.28}], "in_r²SCAN": {"bader_charge_without_and_with_the_hole_e": [-0.53, -0.04], "species'_gain_of_bader_electrons_with_the_hole": 0.6, "range_of_the_like_atoms'_initial-state_shifts_from_this_one_eV": [0.0, 0.1], "correction_for_the_hole's_images_already_included_eV": -0.01}}, {"line": "Cl 2p3/2", "atom": "Cl3", "which_is": "Cl in Cl2Si, bonded to Si", "atoms_like_it_with_itself": 2, "bond_lengths_ang": {"Si": [2.06]}, "height_over_the_clean_face's_outermost_heavy_atom_ang": 3.3, "binding_energy_eV": {"r²SCAN": 198.97, "RPBE": 198.95, "PBEsol": 198.92}, "shifts": [{"from": "free SiCl4's Cl bonded to Si", "eV": {"r²SCAN": -2.73, "RPBE": -2.88, "PBEsol": -2.67}, "initial-state_part_in_r²SCAN_eV": -0.21, "final-state_part_in_r²SCAN_eV": -2.52}], "in_r²SCAN": {"bader_charge_without_and_with_the_hole_e": [-0.73, -0.07], "species'_gain_of_bader_electrons_with_the_hole": 0.82, "correction_for_the_hole's_images_already_included_eV": -0.07}}, {"line": "Co 2p3/2", "atom": "Co4", "which_is": "surface Co bonded to 9 Co, and to Si and Cl of the species", "atoms_like_it_with_itself": 1, "bond_lengths_ang": {"Co": "2.40 to 2.54", "species Si": [2.35], "species Cl": [2.37]}, "height_over_the_clean_face's_outermost_heavy_atom_ang": 0.2, "doubt": "The atom has a moment, so its measured line is split by the hole's spin, and this is only about the mean of those parts.", "binding_energy_eV": {"r²SCAN": 778.24, "RPBE": 778.12, "PBEsol": 778.16}, "shifts": [{"from": "the substrate's own line", "eV": {"r²SCAN": -0.18, "RPBE": -0.17, "PBEsol": -0.19}, "initial-state_part_in_r²SCAN_eV": -0.28, "final-state_part_in_r²SCAN_eV": 0.1}], "in_r²SCAN": {"bader_charge_without_and_with_the_hole_e": [0.01, -0.07], "moment_without_and_with_the_hole_muB": [1.6, 0.35], "correction_for_the_hole's_images_already_included_eV": 0.0}}, {"line": "Co 2p3/2", "atom": "Co5", "which_is": "surface Co bonded to 9 Co, and to Cl of the species", "atoms_like_it_with_itself": 5, "bond_lengths_ang": {"Co": "2.42 to 2.50", "species Cl": [2.33]}, "height_over_the_clean_face's_outermost_heavy_atom_ang": 0.1, "doubt": "The atom has a moment, so its measured line is split by the hole's spin, and this is only about the mean of those parts.", "binding_energy_eV": {"r²SCAN": 778.25, "RPBE": 778.09, "PBEsol": 778.14}, "shifts": [{"from": "the substrate's own line", "eV": {"r²SCAN": -0.16, "RPBE": -0.2, "PBEsol": -0.21}, "initial-state_part_in_r²SCAN_eV": -0.18, "final-state_part_in_r²SCAN_eV": 0.02}], "in_r²SCAN": {"bader_charge_without_and_with_the_hole_e": [0.13, 0.01], "moment_without_and_with_the_hole_muB": [1.84, 0.51], "range_of_the_like_atoms'_initial-state_shifts_from_this_one_eV": [-0.03, 0.06], "correction_for_the_hole's_images_already_included_eV": 0.0}}, {"line": "Co 2p3/2", "atom": "Co6", "which_is": "surface Co bonded to 9 Co, and to Si of the species", "atoms_like_it_with_itself": 1, "bond_lengths_ang": {"Co": "2.36 to 2.52", "species Si": [2.14]}, "height_over_the_clean_face's_outermost_heavy_atom_ang": -0.1, "doubt": "The atom has a moment, so its measured line is split by the hole's spin, and this is only about the mean of those parts.", "binding_energy_eV": {"r²SCAN": 778.44, "RPBE": 778.32, "PBEsol": 778.35}, "shifts": [{"from": "the substrate's own line", "eV": {"r²SCAN": 0.02, "RPBE": 0.03, "PBEsol": 0.0}, "initial-state_part_in_r²SCAN_eV": -0.16, "final-state_part_in_r²SCAN_eV": 0.18}], "in_r²SCAN": {"bader_charge_without_and_with_the_hole_e": [-0.34, -0.35], "moment_without_and_with_the_hole_muB": [1.37, 0.26], "correction_for_the_hole's_images_already_included_eV": 0.0}}], "agreement_of_the_functionals": {"shifts_whose_sign_they_agree_on": 5, "shifts_whose_sign_they_disagree_on": 0, "other_shifts_within_0.1_eV_of_zero_in_one_or_more": 1, "their_mean_span": "0.16 eV, or 9% of the shifts' mean size"}, "clean_face's_top_atoms'_binding_energies_in_r²SCAN_eV": ["Co bonded to 9 Co, 0.0 Å deep: 778.28", "Co bonded to 12 Co, 1.9 Å deep: 778.47"], "structure": {"about": "In Å, with z along the outward normal. The atoms with lines are numbered, and the rest of the species and the slab's nearest atoms follow.", "cell_ang": [[9.853, 0.0, 0.0], [-4.927, 8.533, 0.0], [0.0, 0.0, 20.0]], "atoms": ["Si1 0.00 0.00 0.00", "Cl2 -0.42 -6.44 0.00", "Cl3 1.35 0.65 1.42", "Co4 0.82 -1.40 -1.70", "Co5 -1.66 -5.70 -1.82", "Co6 -0.43 0.77 -1.95", "Cl 0.90 -3.04 0.01", "Cl -1.54 -0.82 1.15", "Co 2.10 -3.60 -1.84", "Co -0.43 -7.86 -1.82", "Co 0.83 -5.73 -1.84", "Co -0.45 -3.55 -1.84", "Co -1.67 1.42 -3.86", "Co 0.83 1.43 -3.85", "Co -0.40 -0.73 -3.79", "Co -1.64 2.83 -1.92", "Co 2.00 0.68 -1.89", "Co -2.84 0.69 -1.92", "Co -1.65 -7.12 -3.78", "Co -0.42 -4.98 -3.78", "Co 0.82 2.84 -1.90", "Co -2.87 -4.99 -3.82", "Co -2.88 -3.57 -1.92", "Co 3.30 -1.44 -1.92", "Co -1.67 -1.43 -1.87", "Co 2.03 -0.72 -3.80", "Co 0.82 -2.85 -3.76", "Co -0.42 3.55 -3.83", "Co -2.88 -0.72 -3.82", "Co -4.12 1.41 -3.79", "Co -1.64 -2.85 -3.81", "Co 3.27 -2.86 -3.83"]}, "run_times": ["the ground state of a slab in VASP, in PBEsol and then RPBE and then r²SCAN (69 atoms): 4,739 s on 16 vCPUs (Intel Xeon).", "a core hole of a slab in VASP, in PBEsol and then RPBE and then r²SCAN, 6 runs (69 atoms): 4,134 to 5,826 s each on 16 vCPUs (AMD EPYC, Intel Xeon)."]}